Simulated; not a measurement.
{"formula": "BaAgAlF6", "space_group": "P312", "property": "point defect", "of": {"defect": "Al vacancy"}, "method": {"name": "r²SCAN supercell at one k-point, searched from several starting structures in PBEsol, corrected for its size, and set against HSE06's band edges", "program": "VASP 6.6.1, with our DFT code for the band edges and the permittivity, and pydefect 0.10.1 for the correction"}, "notes": ["The remaining notes are on the crystal's structure and ground state.", "r²SCAN puts Cu's and Ag's filled d levels too high, so such a compound's gap is typically 1 to 2 eV too narrow, and can close."], "caution": "Some of these results are doubtful; see the notes after them.", "structure": {"cell": {"a": 5.731, "c": 5.139}, "sites": [["Ag", "1a", 0, 0, 0], ["Ba", "1d", "1/3", "2/3", 0.5], ["Al", "1e", "2/3", "1/3", 0], ["F", "6l", 0.4097, 0.0717, 0.7964]], "relaxed_in": "r²SCAN", "starting_structure": "a calculated one from the Alexandria database"}, "values": {"stable_charges": null, "transition_levels": null, "formation_energy_with_fermi_level_at_valence_band_top_eV": null, "formation_energy_with_fermi_level_in_mid_gap_eV": null}, "ground_state": {"method": "r²SCAN", "program": "our DFT code", "energy_above_hull_meV_per_atom": 62, "magnetic_order": "none"}, "notes_on_the_results": {"notes": ["The perfect crystal gains by a distortion that a defect or a carrier set off in another calculation, so it is probably unstable at 0 K, and these numbers are for the undistorted form.", "Charges from +1 to −3 were calculated, in a supercell of 54 atoms whose images lie 9.9 Å apart. There, at one mean-value k-point, away from Γ, VASP relaxed nine defect structures with PBEsol, and then, with r²SCAN, the best at each charge that the defect held. A relaxation stops, often at its first step in the second functional, once it is predicted to gain under 4 meV more in the first or 8 meV in the second, and that gain is counted. One that runs out of steps may have up to 50 meV left. The size correction (after Kumagai and Oba) uses a static permittivity taken as 7 to 29 by axis. In our DFT code's perturbation theory with r²SCAN a polar vibration is imaginary, at 53i cm⁻¹, so the crystal has no static permittivity of its own, and that vibration is taken as real and very soft.", "The band edges are HSE06's, by our DFT code, 5.1 eV apart. Aligned by the mean electrostatic potential, HSE06's valence-band top lies 1.11 eV below r²SCAN's, and its conduction-band bottom 0.50 eV above r²SCAN's, whose gap is 3.46 eV with the supercell's settings. Unless it is said below, a deep level stays put while those edges move, so its depth changes by that edge's shift.", "The defect's levels aren't settled, since at a charge of −1 and −3 the whole cell rearranged. Started from the same rearrangement, the perfect supercell gains nothing that matters in PBEsol, so the rearrangement is the defect's own, and reaches too far for this cell.", "These further numbers aren't settled. States at a charge of −1 and −3 aren't counted, since the whole cell rearranged. If they are counted, then by r²SCAN's own states, at −1 and −3, the charge is −3 throughout the gap, and the uncounted state at a charge of −1 misses being stable by 0.27 eV. A carrier in a wide orbital is counted from its band edge there, and moves with it from r²SCAN to HSE06. The energy of so spread a hole depends on the cell. At its one k-point, the perfect crystal's highest filled level lies 0.00 eV below the valence-band top. The formation energy in mid-gap is then −3.97 eV, under the conditions of growth that favour the defect most."], "on_the_method": {"known_error": "This sort of defect wasn't checked systematically, but donors' levels deeper than 0.1 eV were 0.4 eV from measured ones on average, and anion vacancies' 0.6 eV; formation energies were 0.5 eV off for Schottky and Frenkel pairs, nearly all in halides, and a like calculation of neutral oxygen vacancies was 0.8 eV off."}}, "run_times": {"this_property": ["Our DFT code, r²SCAN single point (9 atoms, 80 k-points): 8 s on 4 vCPUs (Intel Xeon).", "Our DFT code, HSE06 single point (9 atoms, 4×4×4 k-mesh): 20 s on 16 vCPUs (Intel Xeon).", "Our DFT code, r²SCAN single point with band energies (9 atoms, 150 k-points, bands at 4 k-points): 12 s on 4 vCPUs (Intel Xeon).", "Our DFT code, r²SCAN DFPT Γ-point phonons, permittivity and Born charges with their ground state (9 atoms, 80 k-points, further k-points of its own for the field's response): 26 s on 16 vCPUs (AMD EPYC).", "pydefect, finite-size charge corrections, 9 runs: 2 to 3 s each on 4 vCPUs, summing to 22 s.", "Its runs, timed or not, include those on the perfect crystal, and any on an element, but not those behind its hull of competing phases."]}}